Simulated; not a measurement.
{"formula": "SnP2O6", "space_group": "C222_1", "property": "orbital make-up of the electronic states", "method": {"name": "r²SCAN, with Löwdin's projections of the states", "program": "our DFT code", "known_error": "In our tests on 61 crystals, our DFT code and VASP agreed within 0.05 eV on a centre and 1 point on a share nine times in ten, but another choice of orbitals often changes a share by 10 to 60% of itself, and typically moves a centre by 0.1 eV, or by 0.3 for an early metal's d and 0.7 for a metal's p."}, "notes": ["Our DFT code projects the states on free atoms' orbitals, made orthogonal by Löwdin's method, and our own script averages over energy, so counts and shares are approximate.", "A shell's centre is the mean energy of the middle 80% of its filled states, over all its element's atoms, and its marks are the means around their 10% and 90% points. Its count includes its share of the bonds, so a formally empty shell has one too.", "Energies are from the valence-band top, and states are counted down to −12 eV, or −17 for Sn 5s. A shell may have gaps between its marks, so its centre is a mean and needn't be a level. Weight in a distant band can pull a mark far out, and the centre too.", "The shares of the highest filled and the lowest empty state are means over any states that are degenerate with them. Those within 0.3 eV can differ, since a flatter band nearby can outweigh that state.", "The rest of the states lies in shells that aren't named, such as most elements' outer s, or in no orbital, as between the atoms.", "These states are calculated without spin–orbit coupling, which would split Sn 5p.", "The remaining notes are on the crystal's structure and ground state.", "The gap in r²SCAN is typically 20 to 30% too narrow, by our tests."], "caution": "Some of these results are doubtful; see the notes after them.", "structure": {"cell": {"a": 9.207, "b": 11.366, "c": 11.266}, "sites": [["Sn", "8c", 0.1802, 0.2219, 0.0531], ["P", "4a", 0.9145, 0, 0], ["P", "4b", 0, 0.4003, 0.25], ["P", "8c", 0.2169, 0.4238, 0.8123], ["O", "8c", 0.0051, 0.1132, 0.4885], ["O", "8c", 0.0236, 0.3351, 0.1365], ["O", "8c", 0.1137, 0.3597, 0.8898], ["O", "8c", 0.1342, 0.4856, 0.2744], ["O", "8c", 0.1778, 0.1412, 0.2363], ["O", "8c", 0.1911, 0.0188, 0.6101]], "relaxed_in": "r²SCAN", "starting_structure": "a calculated one from the Alexandria database"}, "values": {"filled_shells": {"Sn 5s": {"electrons_per_atom": 1.8, "centre_eV": -2.93, "lower_mark_eV": -8.3, "upper_mark_eV": -0.1}, "Sn 5p": {"electrons_per_atom": 1.0, "centre_eV": -3.68, "lower_mark_eV": -7.3, "upper_mark_eV": -0.2}, "P 3p": {"electrons_per_atom": 1.1, "centre_eV": -6.52, "lower_mark_eV": -10.4, "upper_mark_eV": -2.9}, "O 2p": {"electrons_per_atom": 4.9, "centre_eV": -3.99, "lower_mark_eV": -8.1, "upper_mark_eV": -1.7}}, "shares_within_0.3_eV_of_the_valence_band_top_percent": {"Sn 5s": 42, "O 2p": 40, "Sn 5p": 11, "P 3p": 2, "the rest": 4}, "shares_within_0.3_eV_of_the_conduction_band_bottom_percent": {"Sn 5p": 75, "O 2p": 7, "P 3p": 1, "the rest": 17}, "shares_of_the_highest_filled_state_percent": {"O 2p": 44, "Sn 5s": 40, "Sn 5p": 12, "P 3p": 1, "the rest": 3}, "shares_of_the_lowest_empty_state_percent": {"Sn 5p": 75, "O 2p": 7, "the rest": 18}}, "ground_state": {"method": "r²SCAN", "program": "our DFT code", "energy_above_hull_meV_per_atom": 30, "magnetic_order": "none"}, "notes_on_the_results": {"notes": ["What a shell has below the lowest energy that is counted, as in the 2s bands of N, O and F, is left out, so its count can be short. That limit may run through a band here, so the marks and centres of P 3p may depend on it.", "The remaining notes are on the crystal's structure and ground state.", "Another structure of this formula, one from the Materials Project in space group Pbca, lies 16 meV per atom below the crystal."]}, "run_times": {"this_property": ["Our DFT code, r²SCAN single point with density of states (36 atoms, 48 k-points, 320-point k-mesh for the density of states): 1.7 min on 16 vCPUs (Intel Xeon)."]}}